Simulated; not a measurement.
{"formula": "CsUF6", "space_group": "R-3", "property": "effective masses", "method": {"name": "r²SCAN+U without spin–orbit coupling or phonons, as the bare bands' conductivity masses, averaged over each edge's carriers at 300 K", "program": "The DFT code and BoltzTraP2 26.3.1"}, "notes": ["A carrier's mass is the harmonic mean over directions.", "The distance to the next band is the least at one k-point, among the states within 0.1 eV of the edge.", "A density-of-states mass is that of one band with both spins which would hold as many carriers.", "The moments are held in their order, which a real crystal may have lost at 300 K. Another order, even of nearly the same energy, can halve or double a heavy mass.", "Values are capped at 50 mₑ. A heavier mass is only rough, and the interpolation's noise can make it far too light.", "These masses can depend strongly on the U, and with the same U two codes differed by a quarter in one of our tests. Real carriers in such a crystal may hop as small polarons, which are left out.", "In reality an actinide's 5f bands are much changed by spin–orbit coupling and by correlation, which are left out, so the figures for any edge that is made of them are only a rough guide.", "Coordinates of k are in the reciprocal axes of the conventional cell.", "The remaining notes are on the crystal's structure and ground state.", "The ground state's moments on uranium are the spins alone, without the orbital moments that spin–orbit coupling brings. The real moments on uranium, and their order, may be quite different, or they may vanish.", "In our tests on UO₂, CeO₂ and CeF₃, the gap in r²SCAN+U was about 1 to 3 eV too narrow (against the measured gaps in Chen and Kaltsoyannis, J. Phys. Chem. C 126, 11426, 2022; Lukens et al., Chemical Science, 2023; and Itoh et al., Journal of Luminescence, 2009).", "With spin–orbit coupling a gap in r²SCAN+U is usually too narrow, so it needn't be nearer the real one than the gap without.", "r²SCAN+U can choose the wrong magnetic order, or give one to a crystal that really has none."], "caution": "Some of these results are doubtful; see the notes after them.", "structure": {"cell": {"a": 8.018, "c": 8.304}, "sites": [["Cs", "3a", 0, 0, 0], ["U", "3b", 0, 0, 0.5], ["F", "18f", 0.0462, 0.2268, 0.6506]], "relaxed_in": "r²SCAN+U (U = 1 eV on uranium)", "starting_structure": "a measured one from the Crystallography Open Database"}, "values": {"electron_mass_mₑ": "over 50", "electron_masses_by_direction_mₑ": {"in the ab plane": "over 50", "along c": "over 50"}, "electron_density_of_states_mass_mₑ": "over 50", "conduction_bottom_at": "zone-boundary point k = (0.5, 0, 0.5)", "distance_to_the_next_conduction_band_of_its_spin_eV": 0.0, "distance_to_the_conduction_bottom_of_the_other_spin_eV": 0.05, "hole_mass_mₑ": "over 50", "hole_masses_by_direction_mₑ": {"in the ab plane": "over 50", "along c": "over 50"}, "hole_density_of_states_mass_mₑ": 35, "effective_density_of_valence_states_at_300_K_per_cm3": 5.1e+21, "valence_top_at": "Γ", "distance_to_the_next_valence_band_of_its_spin_eV": 2.22, "distance_to_the_valence_top_of_the_other_spin_eV": 2.16}, "ground_state": {"method": "r²SCAN+U", "program": "dft", "energy_above_hull_meV_per_atom": 0, "magnetic_order": "ferromagnetic", "kind_of_order_is_decided_in_this_method": false}, "notes_on_the_results": {"notes": ["The conduction band comes within 0.02 eV of its bottom at Γ too.", "Electrons, whose edge lies at the zone-boundary point k = (0.5, 0, 0.5): 800 mₑ in the ab plane and 700 along c, with a harmonic mean of 760. Their band comes within 0.02 eV of that edge at Γ, where the gap counts as direct. Their density-of-states mass, that of one band with both spins which would hold as many carriers as all their valleys do, is 59 mₑ. At the edge's own wavevector, the next band of its spin lies 0.01 eV higher. Among the states within 0.1 eV of the edge, that vertical distance falls to zero. The other spin's edge lies about 0.05 eV higher.", "Holes, whose edge lies at Γ: 9700 mₑ in the ab plane and 1400 along c, with a harmonic mean of 3300. Their density-of-states mass, that of one band with both spins which would hold as many carriers as all their valleys do, is 34.7 mₑ. At the edge's own wavevector, the next band of its spin lies 2.40 eV lower. Among the states within 0.1 eV of the edge, that vertical distance falls to about 2.22 eV. The other spin's edge lies about 2.16 eV lower.", "The remaining notes are on the crystal's structure and ground state.", "The magnetic order is undecided, since the lowest states are too close to rank with confidence."], "on_the_method": {"known_error": "We have no test on magnets or on bands as narrow as its electrons' and holes', whose masses depend strongly on the functional and the U, and whose real carriers often hop as small polarons."}}, "run_times": {"this_property": ["r²SCAN+U single point with band energies, 4 runs (8 atoms, 432 k-points, spin-polarised): from 16 s (bands at 59 k-points) to 25 s (bands at 320 k-points) on 16 vCPUs (AMD EPYC), summing to 78 s.", "BoltzTraP2, band interpolation and Boltzmann transport (8 atoms, 10 bands, 59 irreducible k-points): 7 s on 4 vCPUs (AMD EPYC).", "Together these used 21 vCPU-minutes."]}}